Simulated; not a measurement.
{"formula": "Sr3MgZn2", "space_group": "P4/mmm", "property": "electric field gradients and quadrupole couplings", "method": {"name": "r²SCAN", "program": "dft", "known_error": "In our tests on 74 crystals, 83 quadrupole couplings of various elements lay typically 10% from the measured ones, and within 25% four times in five, though small ones can be far off."}, "notes": ["The gradients are for atoms at rest. Vzz is the tensor's principal value of largest size. A coupling is the size of eQVzz/h, for the isotope's tabulated quadrupole moment Q (Stone, IAEA, INDC(NDS)-0833, 2021). A site's number counts its element's sites in the structure's order."], "caution": "Some of these results are doubtful; see the notes after them.", "values": {"sites": {"Sr1": {"Vzz_1e21_V_per_m2": 0.1, "asymmetry": 0.0, "isotope": "87Sr", "quadrupole_coupling_size_MHz": 0.706, "highest_NQR_line_MHz": 0.118}, "Sr2": {"Vzz_1e21_V_per_m2": -0.65, "asymmetry": 0.0, "isotope": "87Sr", "quadrupole_coupling_size_MHz": 4.77, "highest_NQR_line_MHz": 0.796}, "Mg": {"Vzz_1e21_V_per_m2": -0.22, "asymmetry": 0.0, "isotope": "25Mg", "quadrupole_coupling_size_MHz": 1.06, "highest_NQR_line_MHz": 0.317}, "Zn": {"Vzz_1e21_V_per_m2": 0.2, "asymmetry": 0.0, "Vzz_axis": "along c", "isotope": "67Zn", "quadrupole_coupling_size_MHz": 0.577, "highest_NQR_line_MHz": 0.173}}}, "structure": {"cell": {"a": 3.915, "c": 12.399}, "sites": [["Sr", "1a", 0, 0, 0], ["Sr", "2g", 0, 0, 0.3093], ["Mg", "1d", 0.5, 0.5, 0.5], ["Zn", "2h", 0.5, 0.5, 0.159]], "relaxed_in": "r²SCAN", "starting_structure": "a calculated one from the Alexandria database"}, "ground_state": {"method": "r²SCAN", "program": "dft", "energy_above_hull_meV_per_atom": 39, "magnetic_order": "none"}, "notes_on_the_results": {"notes": ["At Zn, a coarser mesh of k-points changes the gradient by 23%.", "At Sr1, Sr2 and Mg, a coarser mesh of k-points may change the gradient by up to a quarter, or by 0.04 × 10²¹ V/m² where it is small."]}, "run_times": {"this_property": ["r²SCAN single point with electric field gradients (6 atoms, 2,250 k-points): 7 s on 16 vCPUs (Intel Xeon).", "r²SCAN single point with electric field gradients (6 atoms, 972 k-points): 22 s on 4 vCPUs (AMD EPYC).", "Together these used 3.3 vCPU-minutes."]}}